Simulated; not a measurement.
{"formula": "C16H12O3", "space_group": "P2_1", "property": "Bader charges", "method": {"name": "r²SCAN+rVV10, with Bader's analysis of the density", "program": "our DFT code", "known_error": "In our tests on over 100 crystals, our DFT code's and VASP's mean charges of an element differed by 0.01 e in the median, and by about 0.3 e at most, in perchlorates, where our DFT code's match a calculation with all the electrons."}, "notes": ["Sites are numbered by element in the order of the structure's list, and are given only where an element's atoms differ by 0.05 e or more.", "A Bader charge is not an oxidation state: in a salt it's usually smaller, and in an alloy it also counts how the atoms share the space.", "Our own script averages the atoms' charges, and gives any maximum of the density on a bond between two like atoms of a non-metal or metalloid to those atoms."], "caution": "The crystal's structure or ground state is in some doubt; see the notes after the results.", "structure": {"cell": {"a": 8.735, "b": 4.803, "c": 13.633, "beta": 96.07}, "sites": [["C", "2a", 0.0387, 0, 0.3182], ["C", "2a", 0.054, 0.0687, 0.868], ["C", "2a", 0.0531, 0.2032, 0.2372], ["C", "2a", 0.0724, 0.8797, 0.7924], ["C", "2a", 0.079, 0.5874, 0.0862], ["C", "2a", 0.162, 0.6391, 0.4306], ["C", "2a", 0.1725, 0.8246, 0.3526], ["C", "2a", 0.1918, 0.217, 0.1914], ["C", "2a", 0.2036, 0.4124, 0.1145], ["C", "2a", 0.2229, 0.8855, 0.7489], ["C", "2a", 0.2855, 0.4687, 0.462], ["C", "2a", 0.3081, 0.84, 0.3072], ["C", "2a", 0.323, 0.0317, 0.2236], ["C", "2a", 0.3424, 0.63, 0.9948], ["C", "2a", 0.4205, 0.4823, 0.4157], ["C", "2a", 0.432, 0.6681, 0.3392], ["H", "2a", 0.0565, 0.6298, 0.4657], ["H", "2a", 0.0853, 0.7387, 0.0282], ["H", "2a", 0.1492, 0.2067, 0.8917], ["H", "2a", 0.2064, 0.9369, 0.6704], ["H", "2a", 0.2541, 0.5928, 0.9333], ["H", "2a", 0.2829, 0.6861, 0.7546], ["H", "2a", 0.2969, 0.0427, 0.7875], ["H", "2a", 0.2764, 0.327, 0.523], ["H", "2a", 0.3294, 0.8398, 0.0238], ["H", "2a", 0.4551, 0.607, 0.9691], ["H", "2a", 0.4644, 0.1832, 0.6974], ["H", "2a", 0.483, 0.8483, 0.5599], ["O", "2a", 0.0812, 0.4755, 0.6432], ["O", "2a", 0.3339, 0.4261, 0.0707], ["O", "2a", 0.4423, 0.0288, 0.1835]], "relaxed_in": "r²SCAN+rVV10", "starting_structure": "a measured one from the Crystallography Open Database"}, "values": {"mean_charges_e": {"C": 0.17, "H": 0.07, "O": -1.15}, "charges_of_unlike_sites_e": {"C1": 1.01, "C2": -0.04, "C3": -0.04, "C4": 0.01, "C5": -0.04, "C6": -0.03, "C7": -0.04, "C8": -0.03, "C9": 0.58, "C10": 0.0, "C11": -0.03, "C12": -0.04, "C13": 1.02, "C14": 0.42, "C15": -0.04, "C16": -0.02, "H1": 0.1, "H2": 0.08, "H3": 0.05, "H4": 0.05, "H5": 0.02, "H6": 0.07, "H7": 0.01, "H8": 0.08, "H9": 0.05, "H10": 0.11, "H11": 0.1, "H12": 0.07}, "mean_basin_volumes_Å3": {"C": 9.6, "H": 6.5, "O": 16.1}}, "ground_state": {"method": "r²SCAN+rVV10", "program": "our DFT code", "energy_above_hull_meV_per_atom": 216, "magnetic_order": "none"}, "notes_on_the_results": {"notes": ["The remaining notes are on the crystal's structure and ground state.", "In our tests on crystals of molecules, so narrow a gap in r²SCAN+rVV10 was typically 25 to 40% narrower than HSE06's, which may itself be too narrow."]}, "run_times": {"this_property": ["Our DFT code, r²SCAN+rVV10 single point with Bader charges (62 atoms, 72 k-points): 22 s on 16 vCPUs (AMD EPYC)."]}}